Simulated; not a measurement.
{"formula": "Cs2KTlF6", "space_group": "C2/m", "property": "orbital make-up of the electronic states", "method": {"name": "r²SCAN, with Löwdin's projections of the states", "program": "our DFT code", "known_error": "In our tests on 61 crystals, our DFT code and VASP agreed within 0.05 eV on a centre and 1 point on a share nine times in ten, but another choice of orbitals often changes a share by 10 to 60% of itself, and typically moves a centre by 0.1 eV, or by 0.3 for an early metal's d and 0.7 for a metal's p."}, "notes": ["Our DFT code projects the states on free atoms' orbitals, made orthogonal by Löwdin's method, and our own script averages over energy, so counts and shares are approximate.", "A shell's centre is the mean energy of the middle 80% of its filled states, over all its element's atoms, and its marks are the means around their 10% and 90% points. Its count includes its share of the bonds, so a formally empty shell has one too.", "What a shell has below the lowest energy that is counted, as in the 2s bands of N, O and F, is left out, so its count can be short.", "Energies are from the valence-band top, and states are counted down to −12 eV, or −17 for Cs 5p, K 3p and Tl 6s. A shell may have gaps between its marks, so its centre is a mean and needn't be a level. Weight in a distant band can pull a mark far out, and the centre too.", "The shares of the highest filled and the lowest empty state are means over any states that are degenerate with them. Those within 0.3 eV can differ, since a flatter band nearby can outweigh that state.", "The rest of the states lies in shells that aren't named, such as most elements' outer s, or in no orbital, as between the atoms. At the lowest empty state it is so large that the named shells are a poor description. Most metals' empty p shells aren't projected on, so their neighbours' counts and shares take in part of that weight.", "The empty d shell of Cs isn't projected on, so the other atoms' shares take in part of that weight.", "These states are calculated without spin–orbit coupling, which would split Cs 5p and Tl 6p.", "The remaining notes are on the crystal's structure and ground state.", "The gap of a halide in r²SCAN is typically 25 to 35% too narrow, by our tests."], "values": {"filled_shells": {"Cs 5p": {"electrons_per_atom": 5.9, "centre_eV": -4.84, "lower_mark_eV": -5.0, "upper_mark_eV": -4.3}, "K 3p": {"electrons_per_atom": 6.0, "centre_eV": -9.36, "lower_mark_eV": -9.4, "upper_mark_eV": -9.2}, "Tl 6s": {"electrons_per_atom": 0.6, "centre_eV": -4.13, "lower_mark_eV": -4.3, "upper_mark_eV": -4.1}, "Tl 6p": {"electrons_per_atom": 0.6, "centre_eV": -2.25, "lower_mark_eV": -4.9, "upper_mark_eV": -1.7}, "F 2p": {"electrons_per_atom": 5.7, "centre_eV": -1.0, "lower_mark_eV": -2.7, "upper_mark_eV": -0.3}}, "shares_within_0.3_eV_of_the_valence_band_top_percent": {"F 2p": 88, "the rest": 12}, "shares_within_0.3_eV_of_the_conduction_band_bottom_percent": {"Tl 6s": 39, "F 2p": 27, "the rest": 33}, "shares_of_the_highest_filled_state_percent": {"F 2p": 89, "the rest": 11}, "shares_of_the_lowest_empty_state_percent": {"Tl 6s": 35, "F 2p": 24, "the rest": 41}}, "structure": {"cell": {"a": 11.5, "b": 6.618, "c": 6.678, "beta": 125.38}, "sites": [["Cs", "4i", 0.2495, 0, 0.7488], ["K", "2a", 0, 0, 0], ["Tl", "2d", 0, 0.5, 0.5], ["F", "4i", 0.2701, 0, 0.2345], ["F", "8j", 0.0184, 0.2687, 0.2895]], "relaxed_in": "r²SCAN", "starting_structure": "a calculated one from the Alexandria database"}, "ground_state": {"method": "r²SCAN", "program": "our DFT code", "energy_above_hull_meV_per_atom": 0, "magnetic_order": "none"}, "notes_on_the_results": {"notes": ["The highest energy at which Cs 5p holds most of the states is −4.63 eV, and the next band begins 0.35 eV above that. The highest energy at which K 3p holds most of the states is −9.28 eV, and the next band begins 1.05 eV above that."]}, "run_times": {"this_property": ["Our DFT code, r²SCAN single point with density of states (10 atoms, 5×5×5 k-mesh, 10×10×10 k-mesh for the density of states): 30 s on 16 vCPUs (Intel Xeon)."]}}